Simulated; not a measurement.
{"formula": "RbAgRhF6", "space_group": "P312", "property": "electric field gradients and quadrupole couplings", "method": {"name": "r²SCAN", "program": "dft", "known_error": "In our tests on 74 crystals, none a known magnet or with a U, 83 quadrupole couplings lay typically 10% from the measured ones, but small ones can be far off, and in four salts with nearly degenerate d orbitals Fe's Mössbauer splittings were mostly 1.6 to 3 times too large."}, "notes": ["The gradients are for atoms at rest. Vzz is the tensor's principal value of largest size. A coupling is the size of eQVzz/h, for the isotope's tabulated quadrupole moment Q (Stone, IAEA, INDC(NDS)-0833, 2021).", "The gradients are those of the magnetic state, whose order, uneven filling of the orbitals or slight distortion can give a site a gradient or an asymmetry that the structure's symmetry forbids. Where it makes a site's atoms differ, the largest is given. An NQR line leaves out the hyperfine field of that order, which would split it.", "The remaining notes are on the crystal's structure and ground state.", "r²SCAN can choose the wrong magnetic order, or give one to a crystal that really has none."], "caution": "The crystal's structure or ground state is in some doubt; see the notes after the results.", "values": {"sites": {"Rb": {"Vzz_1e21_V_per_m2": -1.84, "asymmetry": 0.0, "Vzz_axis": "along c", "isotope": "87Rb", "quadrupole_coupling_size_MHz": 5.94, "highest_NQR_line_MHz": 2.97}, "Ag": {"Vzz_1e21_V_per_m2": 5.37, "asymmetry": 0.0}, "Rh": {"Vzz_1e21_V_per_m2": 19.2, "asymmetry": 0.0}, "F": {"Vzz_1e21_V_per_m2": 15.3, "asymmetry": 0.39}}}, "structure": {"cell": {"a": 5.913, "c": 5.621}, "sites": [["Rb", "1a", 0, 0, 0], ["Ag", "1d", "1/3", "2/3", 0.5], ["Rh", "1f", "2/3", "1/3", 0.5], ["F", "6l", 0.4005, 0.0601, 0.6923]], "relaxed_in": "r²SCAN", "starting_structure": "a calculated one from the Alexandria database"}, "ground_state": {"method": "r²SCAN", "program": "dft", "energy_above_hull_meV_per_atom": 34, "magnetic_order": "ferromagnetic", "kind_of_order_is_decided_in_this_method": false}, "notes_on_the_results": {"notes": ["The remaining notes are on the crystal's structure and ground state.", "The magnetic order is undecided, since the lowest states are too close to rank with confidence.", "The Rh ions lie on a symmetry axis and, by a rough count from the net moment, may have their d level partly filled. Uniform strains that split it led to no clearly lower state, but no run started from a Jahn–Teller distortion that alternates from ion to ion. So r²SCAN could have missed a gap that needs such a distortion, or an order of the orbitals or charges.", "Without a U, the gap in r²SCAN of a compound with moments on an open d shell can be several times too narrow.", "The ground state leaves out spin–orbit coupling, which is strong on Rh, and can change or remove the moments, and with them the order and any gap."]}, "run_times": {"this_property": ["r²SCAN single point with electric field gradients, 2 runs (9 atoms, spin-polarised): 35 s (1,200 k-points) and 1.7 min (2,940 k-points) on 16 vCPUs."]}}